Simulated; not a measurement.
{"formula": "La3Ir3O11", "space_group": "Pn-3", "property": "orbital make-up of the electronic states", "method": {"name": "r²SCAN, with Löwdin's projections of the states", "program": "our DFT code", "known_error": "In our tests on 61 crystals, our DFT code and VASP agreed within 0.05 eV on a centre and 1 point on a share nine times in ten, but another choice of orbitals often changes a share by 10 to 60% of itself, and typically moves a centre by 0.1 eV, or by 0.3 for an early metal's d and 0.7 for a metal's p."}, "notes": ["Our DFT code projects the states on free atoms' orbitals, made orthogonal by Löwdin's method, and our own script averages over energy, so counts and shares are approximate.", "A shell's centre is the mean energy of the middle 80% of its filled states, over all its element's atoms, and its marks are the means around their 10% and 90% points. Its count includes its share of the bonds, so a formally empty shell has one too.", "What a shell has below the lowest energy that is counted, as in the 2s bands of N, O and F, is left out, so its count can be short.", "Energies are from the Fermi level, and states are counted down to −12 eV. A shell may have gaps between its marks, so its centre is a mean and needn't be a level. Weight in a distant band can pull a mark far out, and the centre too.", "Densities of states are of both spins, and are converged to about 5%, except beside narrow peaks and in dips. Those at the Fermi level are averaged over about 0.1 eV, so beside a steep edge they take in its tail.", "The rest of the states lies in shells that aren't named, such as most elements' outer s, or in no orbital, as between the atoms. Most metals' empty p shells aren't projected on, so their neighbours' counts and shares take in part of that weight.", "The d shell of La is wide enough to take in part of the neighbours' states, so its weight in the filled states and at the Fermi level can be too high.", "The f shell of La is empty in the free atom, so its count is mixed in from other states, and its weight in the filled states and at the Fermi level depends much on the projection.", "These states are calculated without spin–orbit coupling, which would split Ir 5d.", "The remaining notes are on the crystal's structure and ground state.", "Without a U, r²SCAN can turn an insulating oxide or halide with moments into a metal.", "The magnetic orders were compared without spin–orbit coupling, which is strong on Ir, and can change which is lowest.", "r²SCAN can give a metal moments that are too large, or that the real one lacks, and can choose the wrong order."], "caution": "The crystal's structure or ground state is in some doubt; see the notes after the results.", "values": {"filled_shells": {"La 5d": {"electrons_per_atom": 1.1, "centre_eV": -3.88, "lower_mark_eV": -6.5, "upper_mark_eV": -2.0}, "La 4f": {"electrons_per_atom": 0.2, "centre_eV": -2.78, "lower_mark_eV": -4.9, "upper_mark_eV": -1.3}, "Ir 5d": {"electrons_per_atom": 6.6, "centre_eV": -3.66, "lower_mark_eV": -7.3, "upper_mark_eV": -0.4}, "O 2p": {"electrons_per_atom": 4.8, "centre_eV": -4.07, "lower_mark_eV": -7.0, "upper_mark_eV": -1.6}}, "states_at_the_fermi_level_per_eV_per_atom": 0.24, "mean_states_per_eV_per_atom_in_ranges_from_the_fermi_level": {"−1.5 to 0 eV": 0.53, "−0.3 to 0 eV": 0.35, "0 to 0.3 eV": 0.28, "0 to 1.5 eV": 0.16}, "shares_at_the_fermi_level_percent": {"Ir 5d": 56, "O 2p": 39, "La 5d": 2, "La 4f": 1, "the rest": 3}, "states_at_the_fermi_level_per_eV_per_atom_of_its_element": {"La 5d": 0.023, "La 4f": 0.012, "Ir 5d": 0.75, "O 2p": 0.14}}, "structure": {"origin_choice": 2, "cell": {"a": 9.501}, "sites": [["La", "4b", 0, 0, 0], ["La", "8e", 0.3863, 0.3863, 0.3863], ["Ir", "12g", 0.0926, 0.75, 0.25], ["O", "8e", 0.1444, 0.1444, 0.1444], ["O", "12f", 0.614, 0.25, 0.25], ["O", "24h", 0.042, 0.0852, 0.747]], "relaxed_in": "r²SCAN", "starting_structure": "a measured one from the Crystallography Open Database"}, "ground_state": {"method": "r²SCAN", "program": "our DFT code", "energy_above_hull_meV_per_atom": 0, "magnetic_order": "ferrimagnetic", "kind_of_order_is_decided_in_this_method": false}, "notes_on_the_results": {"notes": ["Within 1.5 eV of the Fermi level the density of states, per eV and atom and averaged over about 0.1 eV, is highest (0.76) at −1.00 eV. It stays above half of that from −1.33 to −0.18 eV. Within 1.5 eV of the Fermi level it is lowest (0.000) at the upper end of that range.", "The remaining notes are on the crystal's structure and ground state.", "The magnetic order is undecided, since the lowest states are too close to rank with confidence.", "Spin–orbit coupling takes the ground state's largest spin moment from 0.44 to 0.14 μB."]}, "run_times": {"this_property": ["Our DFT code, r²SCAN single point with density of states (68 atoms, 4×4×4 k-mesh, 7×7×7 k-mesh for the density of states, spin-polarised): 13 min on 16 vCPUs (AMD EPYC)."]}}